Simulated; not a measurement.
{"material": "P6₃/mmc Hf(10-11) on P-3m1 Ta₂C(01-11)", "family": "joints between two conductors", "design": {"substrate": "Ta2C", "film": "Hf", "fit": 1}, "method": "One abrupt interface between two stoichiometric slabs in vacuum, at 0 K, with the film strained to the substrate. Each crystal was relaxed beforehand in r²SCAN+rVV10 in VASP. The learned potential PET-MAD ranked its faces and endings, and with D3 chose the arrangement, and but for a ferromagnet set the film's thinning and inner displacements and each slab's far face, which DFT holds as they are. r²SCAN+rVV10 in our DFT code (PAW, 480 eV, dipole correction) relaxed up to 6 Å on each side of the interface, and the same atoms of each slab alone, for up to three pairs of endings. The values are those of the pair with the highest work of separation less what its two cuts cost in the potential.", "check_against_measurements": {"summary": "The works were compared with published values for 30 pairs. The 6 pairs of solid elements, whose values rest on estimated surface energies, were 0.27 J/m² off (root mean square), but the 24 of a metal on a carbide, nitride or boride, mostly measured as liquid drops and then raised by 28% (the median by which the solid metals' calculated surface energies exceed their liquids' measured surface tensions), were 1.3 J/m² too high on average, and their differences hardly beat predicting none (1.15 against 1.26 J/m²). The work functions of 41 faces, nearly all of elements, were 0.31 eV off, and 0.11 eV too low on average. Works between other compounds, and the distance, are unchecked. About a fifth of the library was added after this comparison: most of its magnets, ordered alloys and semimetals, every crystal of over 24 atoms, and those with Pr, Nd or a noble gas.", "properties": {"work of separation": {"bar": "missed, with an error in a change of 1.18 J/m², against a bar of 0.45 and 1.44 for predicting no change", "least_change_taken_as_resolved": "1.45 J/m²"}, "contact potential": {"bar": "missed, with an error in a change of 0.41 eV, against a bar of 0.30 and 0.82 for predicting no change", "least_change_taken_as_resolved": "0.45 eV"}}}, "warnings": ["Nothing tests whether the two crystals would react, or whether this interface could be grown. Other faces, endings or oxygen contents can give very different values."], "substrate": {"formula": "Ta2C", "space_group": "P-3m1", "lattice_lengths_A": [3.103, 3.103, 4.935], "face": "(01-11)", "cells_in_the_ending": 1, "outer_planes_before_relaxing": "TaC, Ta at 0.4 Å, TaC at 2.5 Å, Ta at 2.7 Å", "bare_work_function_eV": 4.56}, "film": {"formula": "Hf", "space_group": "P6_3/mmc", "lattice_lengths_A": [3.183, 3.183, 5.022], "face": "(10-11)", "cells_in_the_ending": 1, "outer_planes_before_relaxing": "Hf, Hf at 0.4 Å, Hf at 2.4 Å, Hf at 2.8 Å", "bare_work_function_eV": 4.17}, "fit": "1 cell of Hf(10-11) on 1 of Ta₂C(01-11), with [1-210] along [2-1-10], in 17.4 Å² and 25 atoms; the film is strained by −1.9% and −2.5% in the plane and +1.8% along its normal", "values": {"work_of_separation_J_per_m2": 4.9, "shortest_distance_across_A": 2.29, "contact_potential_eV": -0.39}, "standard_errors": {}, "definitions": {"work_of_separation_J_per_m2": "The energy to part the interface into two relaxed slabs, with the film still strained.", "shortest_distance_across_A": "The shortest distance between an atom of the substrate and one of the film.", "contact_potential_eV": "The film's work function less the substrate's, on the bare faces that join."}, "search": ["the learned potential PET-MAD, with D3's dispersion, relaxed 32 placings, and has a work of separation of 5.21 J/m² for this one", "Ta₂C ends, before relaxing and in one cell of its face, in TaC, Ta at 0.4 Å, TaC at 2.5 Å, Ta at 2.7 Å", "Hf ends, before relaxing and in one cell of its face, in Hf, Hf at 0.4 Å, Hf at 2.4 Å, Hf at 2.8 Å"], "other_endings": [], "bonding": "shortest distance across 2.29 Å (Hf–C, the film's atom first); contacts within 1.17 times their covalent radii and 0.7 Å of both atoms' shortest: Hf–C 5.7 per nm² at 2.29 Å, Hf–Ta 17.2 per nm² at 3.14–3.19 Å", "structure": {"cell_A": [[3.103, 0.0, 0.0], [1.551, 5.619, 0.0], [0.0, 0.0, 35.84]], "symbols": "Ta C Ta Ta C Ta Ta C Ta Ta C Ta Ta C Ta Hf Hf Hf Hf Hf Hf Hf Hf Hf Hf", "substrate_atoms": 15, "positions_from_the_learned_potential_A": [[3.1, 1.06, 7.01], [3.1, 5.23, 6.97], [1.55, 3.74, 7.27], [3.1, 5.38, 9.27], [1.55, 3.86, 9.39], [3.1, 2.33, 9.57], [1.55, 4.1, 11.57], [3.1, 2.57, 11.76], [1.55, 1.04, 11.95], [3.1, 2.81, 13.95], [1.55, 1.28, 14.14], [1.55, 5.37, 14.29], [1.55, 1.48, 16.31], [1.55, 5.58, 16.47], [3.11, 4.07, 16.6], [3.12, 3.41, 28.87], [1.57, 0.85, 28.55], [1.57, 4.66, 26.57], [3.11, 2.04, 26.14], [1.56, 0.32, 24.04], [1.56, 3.31, 23.68], [3.11, 1.59, 21.58], [3.11, 4.59, 21.23], [1.56, 2.84, 19.1], [3.11, 0.24, 18.75]], "relaxed_positions_A": [[3.1, 1.06, 7.01], [3.1, 5.23, 6.97], [1.55, 3.74, 7.27], [3.1, 5.38, 9.27], [1.55, 3.86, 9.39], [3.1, 2.33, 9.57], [1.55, 4.1, 11.57], [3.1, 2.57, 11.76], [1.55, 1.04, 11.95], [3.1, 2.81, 13.94], [1.56, 1.28, 14.12], [1.56, 5.38, 14.3], [1.56, 1.47, 16.31], [1.56, 5.58, 16.48], [3.12, 4.05, 16.61], [3.12, 3.41, 28.87], [1.56, 0.85, 28.54], [1.57, 4.67, 26.57], [3.11, 2.04, 26.14], [1.56, 0.32, 24.03], [1.56, 3.32, 23.68], [3.12, 1.59, 21.6], [3.12, 4.6, 21.23], [1.57, 2.85, 19.13], [3.12, 0.27, 18.75]], "largest_force_eV_per_A": 0.012}, "run_times": ["structure search with the learned potential PET-MAD and D3 (25 atoms): 69 s on 16 vCPUs (AMD EPYC).", "r²SCAN+rVV10 relaxation of a slab in our DFT code, 3 runs (10 to 25 atoms): 22 to 228 s each on 16 vCPUs (AMD EPYC, Intel Xeon).", "r²SCAN+rVV10 single point of a slab in our DFT code, 3 runs (10 to 25 atoms): 11 to 47 s each on 16 vCPUs (AMD EPYC, Intel Xeon)."]}